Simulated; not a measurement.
{"material": "amorphous Ga₀.₉In₀.₁O₁.₅ on 4H-SiC", "family": "amorphous insulators on GaN and silicon carbide", "design": {"channel": "4H-SiC", "host": "Ga", "guest": "In", "share": 0.1, "nitrogen": 0}, "what": "one periodic stack of amorphous Ga₀.₉In₀.₁O₁.₅ and 4H-SiC(0001), with two interfaces", "formula": "Ga41In5C120H24O81Si120", "method": "Quenched from the melt with the learned potential PET-MAD, and partly relaxed in r²SCAN with the channel's inner planes held. The barriers use this stack's line-up, HSE06 edges for the channel, and dielectric-dependent PBE0 edges for the vibrating glass. The channel is two mirrored halves, whose backs are capped with hydrogen and face each other across a gap.", "check_against_measurements": {"summary": "Barriers for holes were compared with 18 photoemission values from three groups, mostly of simple oxides on GaN. A change of insulator within one group's values was 0.63 eV off, against 1.03 eV for predicting no change, but among the metal oxides alone it was hardly better than predicting no change. Barriers for electrons failed the same check (1.6 eV off, no better than no change), and oxynitrides, the interface's own dipole and the other properties are unchecked.", "properties": {"barrier for holes": {"bar": "missed, with an error in a change of 0.63 eV, where 0.5 was allowed and predicting no change gives 1.03", "least_change_taken_as_resolved": "0.65 eV"}}, "failed": {"barrier for electrons": "an error in a change of 1.63 eV, against a bar of 0.50 and 1.60 for predicting no change"}}, "known_limit": "Against 12 measured cases on GaN and SiC, ten of this method's conduction edges were within about 0.8 eV, as often high as low. MgO's was about 3 eV too low, and that of an oxide of Al and Ti 1.5 eV too high. So a change in the barrier for electrons between insulators was no better than predicting none.", "caveats": ["By our own rule, a cell is partly crystallised if its cations' strongest Bragg peak is over half a perfect crystal's. Glassy ones have 0.15 to 0.4 of it, and some lie between.", "The hybrid's gaps of these glasses can miss those of real films by about 2 eV either way. Silica's is 9.9 eV against a measured 8.9 (Afanas'ev and Stesmans, 2000), and MgO's barriers on GaN are 2.3 eV for holes and 0.1 for electrons, against a measured 1.2 and 2.8 (Supardan and colleagues, 2019)."], "quench_ps": 14.1, "partly_crystallised": false, "strongest_bragg_peak_of_the_cations": 0.243, "barriers_ev": {"electrons": -1.174, "holes": 2.362}, "r2scan_gap_at_one_k_point_ev": 1.258, "largest_force_left_ev_angstrom": 0.061, "structure_from_learned_potential": {"lattice_angstrom": [[9.228, 5.328, 0.0], [-9.228, 5.328, 0.0], [0.0, 0.0, 45.3]], "sites_fractional": [["Si", 0.9951, 0.501, 0.6059], ["Si", 0.1623, 0.8354, 0.6058], ["Si", 0.9951, 0.9988, 0.6044], ["Si", 0.1612, 0.3321, 0.6046], ["Si", 0.328, 0.6654, 0.6053], ["Si", 0.3279, 0.1651, 0.6048], ["Si", 0.495, 0.4993, 0.6042], ["Si", 0.6634, 0.8352, 0.6053], ["Si", 0.4952, 0.9999, 0.6049], ["Si", 0.6609, 0.3344, 0.6047], ["Si", 0.8261, 0.6658, 0.6056], ["Si", 0.8304, 0.167, 0.6053], ["C", 0.1635, 0.6684, 0.5919], ["C", 0.3298, 0.9996, 0.5909], ["C", 0.1624, 0.1659, 0.5911], ["C", 0.3286, 0.4995, 0.5912], ["C", 0.4957, 0.8329, 0.5918], ["C", 0.4942, 0.3325, 0.5906], ["C", 0.6616, 0.6673, 0.5911], ["C", 0.8299, 0.0004, 0.5908], ["C", 0.6633, 0.1669, 0.5918], ["C", 0.8287, 0.5005, 0.5914], ["C", 0.9951, 0.8317, 0.5915], ["C", 0.9962, 0.3338, 0.5914], ["Si", 0.1662, 0.6672, 0.5499], ["Si", 0.3328, 0.9998, 0.5495], ["Si", 0.166, 0.1665, 0.5494], ["Si", 0.3325, 0.4999, 0.5494], ["Si", 0.4992, 0.8332, 0.5497], ["Si", 0.4989, 0.333, 0.5493], ["Si", 0.666, 0.667, 0.5495], ["Si", 0.8328, 0.0, 0.5494], ["Si", 0.6662, 0.1667, 0.5497], ["Si", 0.8326, 0.5002, 0.5497], ["Si", 0.9991, 0.8327, 0.5497], ["Si", 0.9992, 0.3333, 0.5496], ["C", 0.1667, 0.5, 0.5356], ["C", 0.3333, 0.8333, 0.5356], ["C", 0.1667, 1.0, 0.5356], ["C", 0.3333, 0.3333, 0.5356], ["C", 0.5, 0.6667, 0.5356], ["C", 0.5, 0.1667, 0.5356], ["C", 0.6667, 0.5, 0.5356], ["C", 0.8333, 0.8333, 0.5356], ["C", 0.6667, 1.0, 0.5356], ["C", 0.8333, 0.3333, 0.5356], ["C", 0.0, 0.6667, 0.5356], ["C", 0.0, 0.1667, 0.5356], ["Si", 0.1667, 0.5, 0.4938], ["Si", 0.3333, 0.8333, 0.4938], ["Si", 0.1667, 1.0, 0.4938], ["Si", 0.3333, 0.3333, 0.4938], ["Si", 0.5, 0.6667, 0.4938], ["Si", 0.5, 0.1667, 0.4938], ["Si", 0.6667, 0.5, 0.4938], ["Si", 0.8333, 0.8333, 0.4938], ["Si", 0.6667, 1.0, 0.4938], ["Si", 0.8333, 0.3333, 0.4938], ["Si", 0.0, 0.6667, 0.4938], ["Si", 0.0, 0.1667, 0.4938], ["C", 0.1667, 0.6667, 0.4799], ["C", 0.3333, 0.0, 0.4799], ["C", 0.1667, 0.1667, 0.4799], ["C", 0.3333, 0.5, 0.4799], ["C", 0.5, 0.8333, 0.4799], ["C", 0.5, 0.3333, 0.4799], ["C", 0.6667, 0.6667, 0.4799], ["C", 0.8333, 0.0, 0.4799], ["C", 0.6667, 0.1667, 0.4799], ["C", 0.8333, 0.5, 0.4799], ["C", 0.0, 0.8333, 0.4799], ["C", 0.0, 0.3333, 0.4799], ["Si", 0.1667, 0.6667, 0.4382], ["Si", 0.3333, 0.0, 0.4382], ["Si", 0.1667, 0.1667, 0.4382], ["Si", 0.3333, 0.5, 0.4382], ["Si", 0.5, 0.8333, 0.4382], ["Si", 0.5, 0.3333, 0.4382], ["Si", 0.6667, 0.6667, 0.4382], ["Si", 0.8333, 0.0, 0.4382], ["Si", 0.6667, 0.1667, 0.4382], ["Si", 0.8333, 0.5, 0.4382], ["Si", 0.0, 0.8333, 0.4382], ["Si", 0.0, 0.3333, 0.4382], ["C", 1.0, 0.5, 0.4244], ["C", 0.1667, 0.8333, 0.4244], ["C", 0.0, 0.0, 0.4244], ["C", 0.1667, 0.3333, 0.4244], ["C", 0.3333, 0.6667, 0.4244], ["C", 0.3333, 0.1667, 0.4244], ["C", 0.5, 0.5, 0.4244], ["C", 0.6667, 0.8333, 0.4244], ["C", 0.5, 1.0, 0.4244], ["C", 0.6667, 0.3333, 0.4244], ["C", 0.8333, 0.6667, 0.4244], ["C", 0.8333, 0.1667, 0.4244], ["Si", 1.0, 0.5, 0.3826], ["Si", 0.1667, 0.8333, 0.3826], ["Si", 0.0, 0.0, 0.3826], ["Si", 0.1667, 0.3333, 0.3826], ["Si", 0.3333, 0.6667, 0.3826], ["Si", 0.3333, 0.1667, 0.3826], ["Si", 0.5, 0.5, 0.3826], ["Si", 0.6667, 0.8333, 0.3826], ["Si", 0.5, 1.0, 0.3826], ["Si", 0.6667, 0.3333, 0.3826], ["Si", 0.8333, 0.6667, 0.3826], ["Si", 0.8333, 0.1667, 0.3826], ["C", 0.1667, 0.6667, 0.3687], ["C", 0.3333, 0.0, 0.3687], ["C", 0.1667, 0.1667, 0.3687], ["C", 0.3333, 0.5, 0.3687], ["C", 0.5, 0.8333, 0.3687], ["C", 0.5, 0.3333, 0.3687], ["C", 0.6667, 0.6667, 0.3687], ["C", 0.8333, 0.0, 0.3687], ["C", 0.6667, 0.1667, 0.3687], ["C", 0.8333, 0.5, 0.3687], ["C", 0.0, 0.8333, 0.3687], ["C", 0.0, 0.3333, 0.3687], ["H", 0.1667, 0.6667, 0.3451], ["H", 0.3333, 0.0, 0.3451], ["H", 0.1667, 0.1667, 0.3451], ["H", 0.3333, 0.5, 0.3451], ["H", 0.5, 0.8333, 0.3451], ["H", 0.5, 0.3333, 0.3451], ["H", 0.6667, 0.6667, 0.3451], ["H", 0.8333, 0.0, 0.3451], ["H", 0.6667, 0.1667, 0.3451], ["H", 0.8333, 0.5, 0.3451], ["H", 0.0, 0.8333, 0.3451], ["H", 0.0, 0.3333, 0.3451], ["Si", 0.0057, 0.5022, 0.002], ["Si", 0.1714, 0.8353, 0.9997], ["Si", 0.0059, 0.0033, 0.999], ["Si", 0.1689, 0.3349, 0.9998], ["Si", 0.3381, 0.667, 0.9996], ["Si", 0.3388, 0.1675, 0.9983], ["Si", 0.5039, 0.5045, 0.9982], ["Si", 0.6694, 0.8349, 0.9999], ["Si", 0.5042, 0.002, 0.9992], ["Si", 0.6729, 0.3379, 0.9984], ["Si", 0.8398, 0.6746, 0.0008], ["Si", 0.8367, 0.1657, 0.9993], ["C", 0.1717, 0.6682, 0.0141], ["C", 0.3385, 0.0018, 0.0138], ["C", 0.1724, 0.1703, 0.0131], ["C", 0.3356, 0.5005, 0.0137], ["C", 0.5022, 0.8349, 0.0135], ["C", 0.5053, 0.3368, 0.0121], ["C", 0.6699, 0.6694, 0.0137], ["C", 0.8365, 0.0008, 0.0137], ["C", 0.6707, 0.1695, 0.0125], ["C", 0.8376, 0.5033, 0.0137], ["C", 0.0063, 0.8383, 0.0141], ["C", 0.0013, 0.3329, 0.014], ["Si", 0.1679, 0.6672, 0.0556], ["Si", 0.3342, 0.0004, 0.0552], ["Si", 0.168, 0.1674, 0.055], ["Si", 0.3337, 0.4998, 0.0553], ["Si", 0.5, 0.8335, 0.0553], ["Si", 0.5009, 0.334, 0.0546], ["Si", 0.667, 0.6672, 0.0553], ["Si", 0.8339, 0.9999, 0.0553], ["Si", 0.6672, 0.1672, 0.055], ["Si", 0.8335, 0.5002, 0.0556], ["Si", 0.0012, 0.8347, 0.0555], ["Si", 1.0, 0.3328, 0.0557], ["C", 0.1667, 0.5, 0.0694], ["C", 0.3333, 0.8333, 0.0694], ["C", 0.1667, 1.0, 0.0694], ["C", 0.3333, 0.3333, 0.0694], ["C", 0.5, 0.6667, 0.0694], ["C", 0.5, 0.1667, 0.0694], ["C", 0.6667, 0.5, 0.0694], ["C", 0.8333, 0.8333, 0.0694], ["C", 0.6667, 1.0, 0.0694], ["C", 0.8333, 0.3333, 0.0694], ["C", 0.0, 0.6667, 0.0694], ["C", 0.0, 0.1667, 0.0694], ["Si", 0.1667, 0.5, 0.1112], ["Si", 0.3333, 0.8333, 0.1112], ["Si", 0.1667, 1.0, 0.1112], ["Si", 0.3333, 0.3333, 0.1112], ["Si", 0.5, 0.6667, 0.1112], ["Si", 0.5, 0.1667, 0.1112], ["Si", 0.6667, 0.5, 0.1112], ["Si", 0.8333, 0.8333, 0.1112], ["Si", 0.6667, 1.0, 0.1112], ["Si", 0.8333, 0.3333, 0.1112], ["Si", 0.0, 0.6667, 0.1112], ["Si", 0.0, 0.1667, 0.1112], ["C", 0.1667, 0.6667, 0.1251], ["C", 0.3333, 0.0, 0.1251], ["C", 0.1667, 0.1667, 0.1251], ["C", 0.3333, 0.5, 0.1251], ["C", 0.5, 0.8333, 0.1251], ["C", 0.5, 0.3333, 0.1251], ["C", 0.6667, 0.6667, 0.1251], ["C", 0.8333, 0.0, 0.1251], ["C", 0.6667, 0.1667, 0.1251], ["C", 0.8333, 0.5, 0.1251], ["C", 0.0, 0.8333, 0.1251], ["C", 0.0, 0.3333, 0.1251], ["Si", 0.1667, 0.6667, 0.1668], ["Si", 0.3333, 0.0, 0.1668], ["Si", 0.1667, 0.1667, 0.1668], ["Si", 0.3333, 0.5, 0.1668], ["Si", 0.5, 0.8333, 0.1668], ["Si", 0.5, 0.3333, 0.1668], ["Si", 0.6667, 0.6667, 0.1668], ["Si", 0.8333, 0.0, 0.1668], ["Si", 0.6667, 0.1667, 0.1668], ["Si", 0.8333, 0.5, 0.1668], ["Si", 0.0, 0.8333, 0.1668], ["Si", 0.0, 0.3333, 0.1668], ["C", 1.0, 0.5, 0.1805], ["C", 0.1667, 0.8333, 0.1805], ["C", 0.0, 0.0, 0.1805], ["C", 0.1667, 0.3333, 0.1805], ["C", 0.3333, 0.6667, 0.1805], ["C", 0.3333, 0.1667, 0.1805], ["C", 0.5, 0.5, 0.1805], ["C", 0.6667, 0.8333, 0.1805], ["C", 0.5, 1.0, 0.1805], ["C", 0.6667, 0.3333, 0.1805], ["C", 0.8333, 0.6667, 0.1805], ["C", 0.8333, 0.1667, 0.1805], ["Si", 1.0, 0.5, 0.2223], ["Si", 0.1667, 0.8333, 0.2223], ["Si", 0.0, 0.0, 0.2223], ["Si", 0.1667, 0.3333, 0.2223], ["Si", 0.3333, 0.6667, 0.2223], ["Si", 0.3333, 0.1667, 0.2223], ["Si", 0.5, 0.5, 0.2223], ["Si", 0.6667, 0.8333, 0.2223], ["Si", 0.5, 1.0, 0.2223], ["Si", 0.6667, 0.3333, 0.2223], ["Si", 0.8333, 0.6667, 0.2223], ["Si", 0.8333, 0.1667, 0.2223], ["C", 0.1667, 0.6667, 0.2363], ["C", 0.3333, 0.0, 0.2363], ["C", 0.1667, 0.1667, 0.2363], ["C", 0.3333, 0.5, 0.2363], ["C", 0.5, 0.8333, 0.2363], ["C", 0.5, 0.3333, 0.2363], ["C", 0.6667, 0.6667, 0.2363], ["C", 0.8333, 0.0, 0.2363], ["C", 0.6667, 0.1667, 0.2363], ["C", 0.8333, 0.5, 0.2363], ["C", 0.0, 0.8333, 0.2363], ["C", 0.0, 0.3333, 0.2363], ["H", 0.1667, 0.6667, 0.2599], ["H", 0.3333, 0.0, 0.2599], ["H", 0.1667, 0.1667, 0.2599], ["H", 0.3333, 0.5, 0.2599], ["H", 0.5, 0.8333, 0.2599], ["H", 0.5, 0.3333, 0.2599], ["H", 0.6667, 0.6667, 0.2599], ["H", 0.8333, 0.0, 0.2599], ["H", 0.6667, 0.1667, 0.2599], ["H", 0.8333, 0.5, 0.2599], ["H", 0.0, 0.8333, 0.2599], ["H", 0.0, 0.3333, 0.2599], ["O", 0.163, 0.3349, 0.6412], ["O", 0.9593, 0.6619, 0.7525], ["O", 0.0977, 0.2398, 0.908], ["O", 0.6261, 0.999, 0.7561], ["O", 0.6172, 0.4921, 0.8555], ["Ga", 0.9668, 0.019, 0.7202], ["O", 0.1209, 0.6634, 0.6969], ["O", 0.0101, 0.3478, 0.6915], ["O", 0.8031, 0.4869, 0.6932], ["O", 0.6848, 0.6551, 0.9158], ["O", 0.3259, 0.9653, 0.9068], ["Ga", 0.6807, 0.3781, 0.8367], ["O", 0.9928, 0.9979, 0.6407], ["O", 0.8443, 0.481, 0.9108], ["Ga", 0.7981, 0.8253, 0.6677], ["O", 0.9977, 0.5778, 0.8177], ["Ga", 0.6535, 0.4988, 0.6657], ["Ga", 0.4539, 0.512, 0.7284], ["Ga", 0.9367, 0.1633, 0.8153], ["O", 0.8097, 0.3426, 0.8577], ["Ga", 0.1278, 0.3693, 0.7261], ["O", 0.3194, 0.4895, 0.6993], ["O", 0.1642, 0.5609, 0.9079], ["O", 0.5172, 0.3352, 0.6891], ["O", 0.2592, 0.6747, 0.8003], ["O", 0.3477, 0.156, 0.9628], ["O", 0.1228, 0.7524, 0.8629], ["O", 0.9947, 0.5068, 0.6409], ["Ga", 0.8953, 0.6438, 0.7924], ["Ga", 0.1749, 0.7741, 0.8225], ["O", 0.0631, 0.8343, 0.8016], ["O", 0.3468, 0.9489, 0.8205], ["Ga", 0.5568, 0.4821, 0.896], ["Ga", 0.4168, 0.6708, 0.7863], ["O", 0.4767, 0.191, 0.7452], ["In", 0.8161, 0.6716, 0.7225], ["Ga", 0.3268, 0.4915, 0.66], ["O", 0.5336, 0.827, 0.9148], ["O", 0.3068, 0.856, 0.7407], ["Ga", 0.7795, 0.1652, 0.8735], ["O", 0.6208, 0.1522, 0.6874], ["O", 0.4869, 0.4965, 0.6409], ["O", 0.4935, 0.857, 0.6918], ["Ga", 0.2894, 0.55, 0.8801], ["Ga", 0.1137, 0.4951, 0.8137], ["O", 0.8532, 0.6828, 0.965], ["O", 0.5898, 0.8275, 0.8019], ["O", 0.7051, 0.1554, 0.9111], ["O", 0.182, 0.8349, 0.9641], ["Ga", 0.6674, 0.298, 0.9212], ["Ga", 0.6542, 0.0092, 0.6699], ["Ga", 0.9728, 0.4935, 0.6804], ["Ga", 0.0654, 0.1143, 0.8789], ["Ga", 0.0901, 0.9971, 0.7834], ["O", 0.3022, 0.0152, 0.6899], ["Ga", 0.3071, 0.035, 0.7321], ["O", 0.8362, 0.1535, 0.9628], ["O", 0.7593, 0.7079, 0.7985], ["O", 0.3384, 0.6541, 0.9629], ["Ga", 0.1734, 0.5055, 0.9451], ["O", 0.9309, 0.0135, 0.7943], ["O", 0.3237, 0.6538, 0.6421], ["Ga", 0.8096, 0.8324, 0.9004], ["O", 0.7875, 0.1764, 0.798], ["O", 0.3202, 0.1532, 0.641], ["O", 0.9615, 0.8589, 0.692], ["Ga", 0.6143, 0.3505, 0.7674], ["O", 0.7032, 0.3601, 0.9616], ["O", 0.6645, 0.6536, 0.6897], ["O", 0.4189, 0.5117, 0.8023], ["O", 0.6679, 0.8485, 0.6415], ["Ga", 0.5272, 0.6667, 0.938], ["Ga", 0.1749, 0.9193, 0.8842], ["Ga", 0.4763, 0.1713, 0.665], ["O", 0.6558, 0.8347, 0.9637], ["O", 0.5329, 0.2141, 0.8194], ["Ga", 0.1296, 0.6701, 0.7386], ["O", 0.1295, 0.0135, 0.7438], ["Ga", 0.135, 0.0012, 0.669], ["O", 0.817, 0.0067, 0.6866], ["O", 0.1641, 0.8493, 0.6421], ["O", 0.9316, 0.1433, 0.8555], ["Ga", 0.7981, 0.1777, 0.7556], ["O", 0.5244, 0.3038, 0.9031], ["O", 0.0122, 0.0127, 0.9636], ["O", 0.5042, 0.5173, 0.9629], ["O", 0.0132, 0.5078, 0.9648], ["O", 0.8267, 0.0006, 0.9161], ["O", 0.2156, 0.0884, 0.8598], ["In", 0.2982, 0.8116, 0.6716], ["O", 0.2515, 0.1645, 0.7989], ["Ga", 0.2724, 0.34, 0.7871], ["O", 0.4277, 0.6852, 0.8543], ["Ga", 0.3309, 0.9924, 0.9455], ["O", 0.469, 0.6864, 0.747], ["Ga", 0.5615, 0.846, 0.8749], ["O", 0.6424, 0.3367, 0.6404], ["O", 0.2844, 0.3601, 0.7472], ["Ga", 0.7556, 0.859, 0.7793], ["In", 0.9974, 0.5318, 0.8766], ["O", 0.7188, 0.8201, 0.8643], ["O", 0.1331, 0.4685, 0.8537], ["O", 0.8309, 0.1634, 0.6416], ["O", 0.6113, 0.4972, 0.743], ["Ga", 0.9847, 0.1888, 0.6681], ["Ga", 0.6504, 0.3043, 0.7115], ["O", 0.005, 0.9221, 0.8919], ["Ga", 0.4878, 0.8616, 0.7322], ["O", 0.4929, 0.0006, 0.6417], ["Ga", 0.8731, 0.5447, 0.9483], ["O", 0.962, 0.182, 0.7402], ["O", 0.7311, 0.4524, 0.7983], ["In", 0.6052, 0.6555, 0.8328], ["O", 0.7567, 0.3221, 0.7454], ["O", 0.4066, 0.5188, 0.905], ["O", 0.0987, 0.326, 0.8003], ["O", 0.1483, 0.3368, 0.9633], ["O", 0.1274, 0.508, 0.7501], ["O", 0.8176, 0.8592, 0.7418], ["Ga", 0.9918, 0.1411, 0.9405], ["O", 0.8051, 0.6642, 0.6416], ["Ga", 0.3402, 0.1165, 0.8294], ["Ga", 0.6674, 0.9938, 0.9383], ["In", 0.5682, 0.0227, 0.8102], ["O", 0.1065, 0.1444, 0.6907], ["O", 0.6162, 0.0188, 0.8555], ["O", 0.5103, 0.0065, 0.962]]}, "structure_after_r2scan": {"lattice_angstrom": [[9.228, 5.328, 0.0], [-9.228, 5.328, 0.0], [0.0, 0.0, 45.3]], "sites_fractional": [["Si", 0.9965, 0.5002, 0.6053], ["Si", 0.1629, 0.8347, 0.6059], ["Si", 0.996, 0.9982, 0.6045], ["Si", 0.1616, 0.3309, 0.6046], ["Si", 0.3287, 0.6642, 0.6052], ["Si", 0.3291, 0.1645, 0.6052], ["Si", 0.496, 0.4983, 0.6042], ["Si", 0.6641, 0.8346, 0.6052], ["Si", 0.4956, 0.9988, 0.6048], ["Si", 0.662, 0.3337, 0.6047], ["Si", 0.8274, 0.6654, 0.6052], ["Si", 0.8313, 0.166, 0.6053], ["C", 0.1646, 0.6681, 0.5919], ["C", 0.3303, 0.9992, 0.5911], ["C", 0.1634, 0.1652, 0.5914], ["C", 0.3292, 0.4983, 0.5914], ["C", 0.4962, 0.832, 0.5919], ["C", 0.4951, 0.3318, 0.5908], ["C", 0.6621, 0.6666, 0.5912], ["C", 0.8307, 0.9997, 0.5909], ["C", 0.6639, 0.1661, 0.592], ["C", 0.8297, 0.4998, 0.5914], ["C", 0.996, 0.8315, 0.5916], ["C", 0.9968, 0.3328, 0.5913], ["Si", 0.1665, 0.6674, 0.5498], ["Si", 0.3328, 0.9997, 0.5495], ["Si", 0.1662, 0.1663, 0.5495], ["Si", 0.3325, 0.4997, 0.5494], ["Si", 0.4992, 0.833, 0.5496], ["Si", 0.4989, 0.3328, 0.5493], ["Si", 0.6659, 0.6668, 0.5494], ["Si", 0.833, 0.9999, 0.5494], ["Si", 0.6663, 0.1666, 0.5497], ["Si", 0.8327, 0.5, 0.5496], ["Si", 0.9993, 0.8326, 0.5496], ["Si", 0.9992, 0.3329, 0.5496], ["C", 0.1667, 0.5, 0.5356], ["C", 0.3333, 0.8333, 0.5356], ["C", 0.1667, 1.0, 0.5356], ["C", 0.3333, 0.3333, 0.5356], ["C", 0.5, 0.6667, 0.5356], ["C", 0.5, 0.1667, 0.5356], ["C", 0.6667, 0.5, 0.5356], ["C", 0.8333, 0.8333, 0.5356], ["C", 0.6667, 1.0, 0.5356], ["C", 0.8333, 0.3333, 0.5356], ["C", 0.0, 0.6667, 0.5356], ["C", 0.0, 0.1667, 0.5356], ["Si", 0.1667, 0.5, 0.4938], ["Si", 0.3333, 0.8333, 0.4938], ["Si", 0.1667, 1.0, 0.4938], ["Si", 0.3333, 0.3333, 0.4938], ["Si", 0.5, 0.6667, 0.4938], ["Si", 0.5, 0.1667, 0.4938], ["Si", 0.6667, 0.5, 0.4938], ["Si", 0.8333, 0.8333, 0.4938], ["Si", 0.6667, 1.0, 0.4938], ["Si", 0.8333, 0.3333, 0.4938], ["Si", 0.0, 0.6667, 0.4938], ["Si", 0.0, 0.1667, 0.4938], ["C", 0.1667, 0.6667, 0.4799], ["C", 0.3333, 0.0, 0.4799], ["C", 0.1667, 0.1667, 0.4799], ["C", 0.3333, 0.5, 0.4799], ["C", 0.5, 0.8333, 0.4799], ["C", 0.5, 0.3333, 0.4799], ["C", 0.6667, 0.6667, 0.4799], ["C", 0.8333, 0.0, 0.4799], ["C", 0.6667, 0.1667, 0.4799], ["C", 0.8333, 0.5, 0.4799], ["C", 0.0, 0.8333, 0.4799], ["C", 0.0, 0.3333, 0.4799], ["Si", 0.1667, 0.6667, 0.4382], ["Si", 0.3333, 0.0, 0.4382], ["Si", 0.1667, 0.1667, 0.4382], ["Si", 0.3333, 0.5, 0.4382], ["Si", 0.5, 0.8333, 0.4382], ["Si", 0.5, 0.3333, 0.4382], ["Si", 0.6667, 0.6667, 0.4382], ["Si", 0.8333, 0.0, 0.4382], ["Si", 0.6667, 0.1667, 0.4382], ["Si", 0.8333, 0.5, 0.4382], ["Si", 0.0, 0.8333, 0.4382], ["Si", 0.0, 0.3333, 0.4382], ["C", 1.0, 0.5, 0.4244], ["C", 0.1667, 0.8333, 0.4244], ["C", 0.0, 0.0, 0.4244], ["C", 0.1667, 0.3333, 0.4244], ["C", 0.3333, 0.6667, 0.4244], ["C", 0.3333, 0.1667, 0.4244], ["C", 0.5, 0.5, 0.4244], ["C", 0.6667, 0.8333, 0.4244], ["C", 0.5, 1.0, 0.4244], ["C", 0.6667, 0.3333, 0.4244], ["C", 0.8333, 0.6667, 0.4244], ["C", 0.8333, 0.1667, 0.4244], ["Si", 1.0, 0.5, 0.3826], ["Si", 0.1667, 0.8333, 0.3826], ["Si", 0.0, 0.0, 0.3826], ["Si", 0.1667, 0.3333, 0.3826], ["Si", 0.3333, 0.6667, 0.3826], ["Si", 0.3333, 0.1667, 0.3826], ["Si", 0.5, 0.5, 0.3826], ["Si", 0.6667, 0.8333, 0.3826], ["Si", 0.5, 1.0, 0.3826], ["Si", 0.6667, 0.3333, 0.3826], ["Si", 0.8333, 0.6667, 0.3826], ["Si", 0.8333, 0.1667, 0.3826], ["C", 0.1667, 0.6667, 0.3687], ["C", 0.3333, 0.0, 0.3687], ["C", 0.1667, 0.1667, 0.3687], ["C", 0.3333, 0.5, 0.3687], ["C", 0.5, 0.8333, 0.3687], ["C", 0.5, 0.3333, 0.3687], ["C", 0.6667, 0.6667, 0.3687], ["C", 0.8333, 0.0, 0.3687], ["C", 0.6667, 0.1667, 0.3687], ["C", 0.8333, 0.5, 0.3687], ["C", 0.0, 0.8333, 0.3687], ["C", 0.0, 0.3333, 0.3687], ["H", 0.1667, 0.6667, 0.3451], ["H", 0.3333, 0.0, 0.3451], ["H", 0.1667, 0.1667, 0.3451], ["H", 0.3333, 0.5, 0.3451], ["H", 0.5, 0.8333, 0.3451], ["H", 0.5, 0.3333, 0.3451], ["H", 0.6667, 0.6667, 0.3451], ["H", 0.8333, 0.0, 0.3451], ["H", 0.6667, 0.1667, 0.3451], ["H", 0.8333, 0.5, 0.3451], ["H", 0.0, 0.8333, 0.3451], ["H", 0.0, 0.3333, 0.3451], ["Si", 0.0048, 0.5006, 0.0022], ["Si", 0.1704, 0.8331, 0.9999], ["Si", 0.0049, 0.0012, 0.9993], ["Si", 0.1678, 0.3328, 0.0], ["Si", 0.3373, 0.6652, 0.0], ["Si", 0.3378, 0.1652, 0.9984], ["Si", 0.5027, 0.5017, 0.9987], ["Si", 0.6687, 0.8327, 0.0003], ["Si", 0.5036, 0.0, 0.9994], ["Si", 0.6717, 0.3353, 0.9988], ["Si", 0.8387, 0.6724, 0.0009], ["Si", 0.8359, 0.1635, 0.9994], ["C", 0.171, 0.6666, 0.0142], ["C", 0.3377, 0.9999, 0.0138], ["C", 0.1717, 0.1685, 0.0131], ["C", 0.3349, 0.4986, 0.0138], ["C", 0.5018, 0.8334, 0.0135], ["C", 0.5042, 0.3344, 0.0122], ["C", 0.6692, 0.6674, 0.0138], ["C", 0.8359, 0.999, 0.0138], ["C", 0.6702, 0.1676, 0.0125], ["C", 0.8366, 0.5013, 0.0138], ["C", 0.0053, 0.8362, 0.0141], ["C", 0.0005, 0.3314, 0.014], ["Si", 0.1678, 0.6669, 0.0557], ["Si", 0.3341, 0.9999, 0.0553], ["Si", 0.1679, 0.1672, 0.055], ["Si", 0.3334, 0.4993, 0.0554], ["Si", 0.4997, 0.8332, 0.0554], ["Si", 0.5006, 0.3335, 0.0547], ["Si", 0.667, 0.6669, 0.0554], ["Si", 0.8337, 0.9995, 0.0553], ["Si", 0.667, 0.1668, 0.055], ["Si", 0.8334, 0.5, 0.0556], ["Si", 0.0011, 0.8344, 0.0555], ["Si", 0.9997, 0.3324, 0.0557], ["C", 0.1667, 0.5, 0.0694], ["C", 0.3333, 0.8333, 0.0694], ["C", 0.1667, 1.0, 0.0694], ["C", 0.3333, 0.3333, 0.0694], ["C", 0.5, 0.6667, 0.0694], ["C", 0.5, 0.1667, 0.0694], ["C", 0.6667, 0.5, 0.0694], ["C", 0.8333, 0.8333, 0.0694], ["C", 0.6667, 1.0, 0.0694], ["C", 0.8333, 0.3333, 0.0694], ["C", 0.0, 0.6667, 0.0694], ["C", 0.0, 0.1667, 0.0694], ["Si", 0.1667, 0.5, 0.1112], ["Si", 0.3333, 0.8333, 0.1112], ["Si", 0.1667, 1.0, 0.1112], ["Si", 0.3333, 0.3333, 0.1112], ["Si", 0.5, 0.6667, 0.1112], ["Si", 0.5, 0.1667, 0.1112], ["Si", 0.6667, 0.5, 0.1112], ["Si", 0.8333, 0.8333, 0.1112], ["Si", 0.6667, 1.0, 0.1112], ["Si", 0.8333, 0.3333, 0.1112], ["Si", 0.0, 0.6667, 0.1112], ["Si", 0.0, 0.1667, 0.1112], ["C", 0.1667, 0.6667, 0.1251], ["C", 0.3333, 0.0, 0.1251], ["C", 0.1667, 0.1667, 0.1251], ["C", 0.3333, 0.5, 0.1251], ["C", 0.5, 0.8333, 0.1251], ["C", 0.5, 0.3333, 0.1251], ["C", 0.6667, 0.6667, 0.1251], ["C", 0.8333, 0.0, 0.1251], ["C", 0.6667, 0.1667, 0.1251], ["C", 0.8333, 0.5, 0.1251], ["C", 0.0, 0.8333, 0.1251], ["C", 0.0, 0.3333, 0.1251], ["Si", 0.1667, 0.6667, 0.1668], ["Si", 0.3333, 0.0, 0.1668], ["Si", 0.1667, 0.1667, 0.1668], ["Si", 0.3333, 0.5, 0.1668], ["Si", 0.5, 0.8333, 0.1668], ["Si", 0.5, 0.3333, 0.1668], ["Si", 0.6667, 0.6667, 0.1668], ["Si", 0.8333, 0.0, 0.1668], ["Si", 0.6667, 0.1667, 0.1668], ["Si", 0.8333, 0.5, 0.1668], ["Si", 0.0, 0.8333, 0.1668], ["Si", 0.0, 0.3333, 0.1668], ["C", 1.0, 0.5, 0.1805], ["C", 0.1667, 0.8333, 0.1805], ["C", 0.0, 0.0, 0.1805], ["C", 0.1667, 0.3333, 0.1805], ["C", 0.3333, 0.6667, 0.1805], ["C", 0.3333, 0.1667, 0.1805], ["C", 0.5, 0.5, 0.1805], ["C", 0.6667, 0.8333, 0.1805], ["C", 0.5, 1.0, 0.1805], ["C", 0.6667, 0.3333, 0.1805], ["C", 0.8333, 0.6667, 0.1805], ["C", 0.8333, 0.1667, 0.1805], ["Si", 1.0, 0.5, 0.2223], ["Si", 0.1667, 0.8333, 0.2223], ["Si", 0.0, 0.0, 0.2223], ["Si", 0.1667, 0.3333, 0.2223], ["Si", 0.3333, 0.6667, 0.2223], ["Si", 0.3333, 0.1667, 0.2223], ["Si", 0.5, 0.5, 0.2223], ["Si", 0.6667, 0.8333, 0.2223], ["Si", 0.5, 1.0, 0.2223], ["Si", 0.6667, 0.3333, 0.2223], ["Si", 0.8333, 0.6667, 0.2223], ["Si", 0.8333, 0.1667, 0.2223], ["C", 0.1667, 0.6667, 0.2363], ["C", 0.3333, 0.0, 0.2363], ["C", 0.1667, 0.1667, 0.2363], ["C", 0.3333, 0.5, 0.2363], ["C", 0.5, 0.8333, 0.2363], ["C", 0.5, 0.3333, 0.2363], ["C", 0.6667, 0.6667, 0.2363], ["C", 0.8333, 0.0, 0.2363], ["C", 0.6667, 0.1667, 0.2363], ["C", 0.8333, 0.5, 0.2363], ["C", 0.0, 0.8333, 0.2363], ["C", 0.0, 0.3333, 0.2363], ["H", 0.1667, 0.6667, 0.2599], ["H", 0.3333, 0.0, 0.2599], ["H", 0.1667, 0.1667, 0.2599], ["H", 0.3333, 0.5, 0.2599], ["H", 0.5, 0.8333, 0.2599], ["H", 0.5, 0.3333, 0.2599], ["H", 0.6667, 0.6667, 0.2599], ["H", 0.8333, 0.0, 0.2599], ["H", 0.6667, 0.1667, 0.2599], ["H", 0.8333, 0.5, 0.2599], ["H", 0.0, 0.8333, 0.2599], ["H", 0.0, 0.3333, 0.2599], ["O", 0.1634, 0.3321, 0.6415], ["O", 0.9562, 0.649, 0.7518], ["O", 0.0975, 0.2305, 0.9078], ["O", 0.6186, 0.9906, 0.7564], ["O", 0.6213, 0.4842, 0.8559], ["Ga", 0.9681, 0.0125, 0.7203], ["O", 0.1337, 0.6626, 0.6967], ["O", 0.0107, 0.3429, 0.6917], ["O", 0.8214, 0.4944, 0.692], ["O", 0.6832, 0.6467, 0.9164], ["O", 0.3232, 0.9559, 0.9073], ["Ga", 0.6808, 0.3683, 0.8365], ["O", 0.9941, 0.9966, 0.641], ["O", 0.8438, 0.4751, 0.9111], ["Ga", 0.8048, 0.8237, 0.6669], ["O", 0.9935, 0.5644, 0.8172], ["Ga", 0.6547, 0.4981, 0.6647], ["Ga", 0.4509, 0.5035, 0.7287], ["Ga", 0.934, 0.1513, 0.8154], ["O", 0.8092, 0.3327, 0.8579], ["Ga", 0.1251, 0.3602, 0.7264], ["O", 0.321, 0.4808, 0.6989], ["O", 0.1628, 0.5509, 0.9081], ["O", 0.5334, 0.333, 0.6905], ["O", 0.2574, 0.6626, 0.801], ["O", 0.3464, 0.152, 0.9629], ["O", 0.1191, 0.7413, 0.8628], ["O", 0.9987, 0.5048, 0.6404], ["Ga", 0.8904, 0.6267, 0.7917], ["Ga", 0.1702, 0.7618, 0.8223], ["O", 0.0585, 0.8199, 0.8009], ["O", 0.3413, 0.9365, 0.8202], ["Ga", 0.5573, 0.4741, 0.8965], ["Ga", 0.4151, 0.66, 0.7865], ["O", 0.45, 0.1713, 0.7547], ["In", 0.8173, 0.6685, 0.7222], ["Ga", 0.3278, 0.4893, 0.6597], ["O", 0.5327, 0.8185, 0.915], ["O", 0.3055, 0.8484, 0.7412], ["Ga", 0.7747, 0.1533, 0.8735], ["O", 0.6275, 0.1459, 0.6865], ["O", 0.4886, 0.4941, 0.6412], ["O", 0.4964, 0.8536, 0.6918], ["Ga", 0.2857, 0.535, 0.8805], ["Ga", 0.1111, 0.4829, 0.8139], ["O", 0.8501, 0.6781, 0.9651], ["O", 0.5891, 0.8153, 0.8018], ["O", 0.7033, 0.1477, 0.9111], ["O", 0.1811, 0.8316, 0.9643], ["Ga", 0.6679, 0.2912, 0.9218], ["Ga", 0.6576, 0.0011, 0.6689], ["Ga", 0.9896, 0.4974, 0.6793], ["Ga", 0.0616, 0.1018, 0.8792], ["Ga", 0.0886, 0.9862, 0.784], ["O", 0.3077, 0.0157, 0.6909], ["Ga", 0.3069, 0.0288, 0.7334], ["O", 0.8351, 0.1491, 0.9627], ["O", 0.7576, 0.6931, 0.7989], ["O", 0.3377, 0.6516, 0.9632], ["Ga", 0.1722, 0.5043, 0.9459], ["O", 0.9279, 0.9999, 0.7952], ["O", 0.3254, 0.6518, 0.6422], ["Ga", 0.8075, 0.824, 0.901], ["O", 0.7851, 0.1644, 0.7979], ["O", 0.3233, 0.1534, 0.6418], ["O", 0.9664, 0.8564, 0.6921], ["Ga", 0.6083, 0.3408, 0.7649], ["O", 0.703, 0.3561, 0.9619], ["O", 0.6701, 0.652, 0.6891], ["O", 0.4168, 0.5001, 0.8024], ["O", 0.6693, 0.847, 0.6417], ["Ga", 0.5266, 0.6607, 0.9388], ["Ga", 0.1724, 0.9079, 0.8845], ["Ga", 0.4793, 0.1683, 0.6655], ["O", 0.6549, 0.8306, 0.964], ["O", 0.5311, 0.1978, 0.8236], ["Ga", 0.1306, 0.664, 0.7384], ["O", 0.1261, 0.0046, 0.7442], ["Ga", 0.1402, 0.0009, 0.6689], ["O", 0.8205, 0.0019, 0.6868], ["O", 0.1651, 0.8487, 0.6424], ["O", 0.9281, 0.1319, 0.8557], ["Ga", 0.7931, 0.1646, 0.7558], ["O", 0.5239, 0.2962, 0.904], ["O", 0.0107, 0.0091, 0.9638], ["O", 0.5019, 0.512, 0.9633], ["O", 0.012, 0.5059, 0.9649], ["O", 0.8256, 0.9935, 0.9161], ["O", 0.2135, 0.077, 0.8606], ["In", 0.305, 0.8137, 0.6707], ["O", 0.2425, 0.153, 0.8011], ["Ga", 0.2704, 0.3277, 0.7874], ["O", 0.4255, 0.6711, 0.8548], ["Ga", 0.3298, 0.9886, 0.9459], ["O", 0.4646, 0.6768, 0.7469], ["Ga", 0.5586, 0.8333, 0.8751], ["O", 0.6445, 0.336, 0.6407], ["O", 0.2814, 0.3525, 0.7475], ["Ga", 0.7554, 0.8448, 0.78], ["In", 0.9957, 0.5208, 0.8772], ["O", 0.7162, 0.8075, 0.8647], ["O", 0.1307, 0.458, 0.8539], ["O", 0.8327, 0.1599, 0.6418], ["O", 0.6107, 0.4943, 0.7428], ["Ga", 0.9875, 0.1845, 0.6678], ["Ga", 0.6868, 0.3126, 0.7068], ["O", 0.0023, 0.9103, 0.8925], ["Ga", 0.485, 0.8522, 0.732], ["O", 0.492, 0.9972, 0.6418], ["Ga", 0.8699, 0.54, 0.9487], ["O", 0.9595, 0.1736, 0.7403], ["O", 0.724, 0.4338, 0.7971], ["In", 0.6026, 0.6434, 0.8331], ["O", 0.7478, 0.3062, 0.7441], ["O", 0.4058, 0.5083, 0.9052], ["O", 0.0965, 0.3143, 0.8007], ["O", 0.1463, 0.3336, 0.9633], ["O", 0.1246, 0.4999, 0.7499], ["O", 0.8174, 0.8521, 0.7421], ["Ga", 0.9921, 0.1384, 0.9409], ["O", 0.8082, 0.6642, 0.6414], ["Ga", 0.3375, 0.1046, 0.8301], ["Ga", 0.6664, 0.9876, 0.9387], ["In", 0.5636, 0.0124, 0.8101], ["O", 0.1093, 0.1415, 0.6911], ["O", 0.6142, 0.0048, 0.8552], ["O", 0.5098, 0.0033, 0.9621]]}, "definitions": "The barrier for holes is the channel's valence edge less the insulator's, and that for electrons is the insulator's conduction edge less the channel's. By our own rule, the glass's valence edge passes over one filled level for every 20 anions, which in oxides usually puts it 0.2 to 0.7 eV under the highest, and with nitrogen can put it further. Its conduction edge passes over up to as many empty levels that are spread over fewer than ten atoms.", "run_times": ["r²SCAN and HSE06 on the channel's crystal (8 atoms): 8 s on 16 vCPUs (Intel Xeon).", "melt, quench and vibrations of the glass with PET-MAD, 6 runs (125 atoms): 2,489 to 2,679 s each on 4 vCPUs (AMD EPYC).", "r²SCAN relaxation of the glass in the DFT code, 6 runs (125 atoms): 216 to 1,384 s each on 16 vCPUs (AMD EPYC, Intel Xeon).", "levels of the glass in the DFT code, once with HSE06 and twice with dielectric-dependent PBE0, 6 runs (125 atoms): 397 to 1,315 s each on 16 vCPUs (AMD EPYC, Intel Xeon).", "melt and quench of the insulator on the channel with PET-MAD, 10 runs (295 atoms): 1,410 to 2,205 s each on 16 vCPUs (AMD EPYC).", "r²SCAN relaxation of the stack in the DFT code, 10 runs (391 atoms): 212 to 518 s each on 16 vCPUs (Intel Xeon)."]}